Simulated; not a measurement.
{"formula": "K2AgRuBr6", "space_group": "R-3m", "property": "Mössbauer parameters", "of": {"nucleus": "99Ru"}, "method": {"name": "r²SCAN+rVV10", "program": "dft", "known_error": "In our tests its isomer shifts missed 11 measured ones by 0.06 mm/s on average, of a range of 1.9."}, "notes": ["The parameters are for atoms at rest. Velocities are for the γ ray of 89.4 keV. The coupling is eQVzz, for the excited level's tabulated quadrupole moment Q of +231 mb (Stone, IAEA, INDC(NDS)-0833, 2021). A site's number counts its element's sites in the structure's order.", "The hyperfine field rests on the calculated magnetic order, leaves out its orbital and dipolar parts, which can be as large, and isn't given as a value. In our tests on two oxides, with parallel spins, it was 0.9 and 2.9 times the measured one.", "The isomer shift is against Ru metal, from the density at the nucleus by a straight line that is fitted to the measured shifts of 11 sites. Four of those are complex ions, which we calculated in salts of our own choice. We haven't compared this nucleus's calculated couplings with measured ones.", "The gradients are those of the magnetic state, whose order, uneven filling of the orbitals or slight distortion can give a site a gradient or an asymmetry that the structure's symmetry forbids.", "The gradient at Ru depends on how its open d shell is filled, which spin–orbit coupling, left out here, can change. In our tests on four salts of Fe with nearly degenerate d orbitals, the splittings were mostly 1.6 to 3 times too large.", "The remaining notes are on the crystal's structure and ground state.", "Without a U, the gap in r²SCAN+rVV10 of a compound with moments on an open d shell can be several times too narrow.", "r²SCAN+rVV10 can choose the wrong magnetic order, or give one to a crystal that really has none."], "caution": "The crystal's structure or ground state is in some doubt; see the notes after the results.", "structure": {"cell": {"a": 7.347, "c": 37.728}, "sites": [["K", "6c", 0, 0, 0.1235], ["K", "6c", 0, 0, 0.3005], ["Ag", "6c", 0, 0, 0.4169], ["Ru", "3a", 0, 0, 0], ["Ru", "3b", 0, 0, 0.5], ["Br", "18h", 0.1609, 0.8391, 0.0389], ["Br", "18h", 0.1676, 0.8324, 0.4633]], "relaxed_in": "r²SCAN+rVV10", "starting_structure": "a calculated one from the Alexandria database"}, "values": {"sites": {"Ru1": {"isomer_shift_mm_per_s": -0.75, "quadrupole_coupling_mm_per_s": 1.4, "Vzz_1e21_V_per_m2": 18.1, "asymmetry": 0.21, "Vzz_axis": "along c", "contact_hyperfine_field_T": null}, "Ru2": {"isomer_shift_mm_per_s": -0.74, "quadrupole_coupling_mm_per_s": -1.45, "Vzz_1e21_V_per_m2": -18.7, "asymmetry": 0.19, "Vzz_axis": "at 47° to its shortest bond (to Br)", "contact_hyperfine_field_T": null}}, "mean_isomer_shift_mm_per_s": -0.75}, "ground_state": {"method": "r²SCAN+rVV10", "program": "dft", "energy_above_hull_meV_per_atom": 46, "magnetic_order": "antiferromagnetic", "kind_of_order_is_decided_in_this_method": false}, "notes_on_the_results": {"notes": ["At Ru1 the calculation gives a contact hyperfine field of size 19.9 T.", "At Ru2 the calculation gives a contact hyperfine field of size 19.0 T.", "By Löwdin's projections, Ru1's d orbitals hold 6.96 electrons, and dxy + dx²−y² − (dxz + dyz)/2 − dz² is +0.58, with z along the axis of Vzz; Ru2's d orbitals hold 6.95 electrons, and dxy + dx²−y² − (dxz + dyz)/2 − dz² is −0.62, with z along the axis of Vzz. These counts move charge from anions to cations, so they compare only between sites with like neighbours, and to about 0.03 electron. A positive imbalance makes Vzz more positive, but uneven p orbitals, which aren't counted, often outweigh it.", "The remaining notes are on the crystal's structure and ground state.", "The magnetic order is undecided, since the lowest states are too close to rank with confidence. The spins lie 7.3 Å or more apart and hardly couple, so they would be paramagnetic at all but the lowest temperatures.", "The gap depends on the order: in r²SCAN+rVV10 and on the same k-points, another state, with a net moment of 1.0 μB per formula unit, has a gap that is 0.14 eV narrower.", "The ground state leaves out spin–orbit coupling, which is strong on Ru, and can change or remove the moments, and with them the order and any gap."]}, "run_times": {"this_property": ["r²SCAN+rVV10 single point with electric field gradients (40 atoms, 32 k-points, spin-polarised): 19 min on 16 vCPUs (Intel Xeon).", "r²SCAN+rVV10 single point (40 atoms, 32 k-points, spin-polarised): 17 min on 16 vCPUs (Intel Xeon).", "Together these used 9.8 vCPU-hours."]}}